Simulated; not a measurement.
{"formula": "Cs2NaZrBr6", "space_group": "Fm-3m", "property": "orbital make-up of the electronic states", "method": {"name": "r²SCAN+rVV10, with Löwdin's projections of the states", "program": "our DFT code", "known_error": "In our tests on 61 crystals, our DFT code and VASP agreed within 0.05 eV on a centre and 1 point on a share nine times in ten, but another choice of orbitals often changes a share by 10 to 60% of itself, and typically moves a centre by 0.1 eV, or by 0.3 for an early metal's d and 0.7 for a metal's p."}, "notes": ["Our DFT code projects the states on free atoms' orbitals, made orthogonal by Löwdin's method, and our own script averages over energy, so counts and shares are approximate.", "A shell's centre is the mean energy of the middle 80% of its filled states, over all its element's atoms, and its marks are the means around their 10% and 90% points. Its count includes its share of the bonds, so a formally empty shell has one too.", "Energies are from the valence-band top, and states are counted down to −17 eV. A shell may have gaps between its marks, so its centre is a mean and needn't be a level. Weight in a distant band can pull a mark far out, and the centre too.", "The shares of the highest filled and the lowest empty state are means over any states that are degenerate with them. Those within 0.3 eV can differ, since a flatter band nearby can outweigh that state.", "The rest of the states lies in shells that aren't named, such as most elements' outer s, or in no orbital, as between the atoms. Most metals' empty p shells aren't projected on, so their neighbours' counts and shares take in part of that weight.", "The empty d shell of Cs isn't projected on, so the other atoms' shares take in part of that weight.", "These states are calculated without spin–orbit coupling, which would split Br 4p and Cs 5p.", "The remaining notes are on the crystal's structure and ground state.", "Without a U, the gap in r²SCAN+rVV10 of a compound with moments on an open d shell can be several times too narrow.", "r²SCAN+rVV10 can choose the wrong magnetic order, or give one to a crystal that really has none."], "caution": "The crystal's structure or ground state is in some doubt; see the notes after the results.", "structure": {"cell": {"a": 11.066}, "sites": [["Cs", "8c", 0.25, 0.25, 0.25], ["Na", "4a", 0, 0, 0], ["Zr", "4b", 0.5, 0.5, 0.5], ["Br", "24e", 0.2567, 0, 0]], "relaxed_in": "r²SCAN+rVV10", "starting_structure": "a calculated one from the Alexandria database"}, "values": {"filled_shells": {"Cs 5p": {"electrons_per_atom": 6.0, "centre_eV": -9.69, "lower_mark_eV": -9.7, "upper_mark_eV": -9.6}, "Zr 4d": {"electrons_per_atom": 2.7, "centre_eV": null, "lower_mark_eV": null, "upper_mark_eV": -0.1}, "Br 4p": {"electrons_per_atom": 5.6, "centre_eV": -4.41, "lower_mark_eV": -5.6, "upper_mark_eV": -3.5}}, "shares_within_0.3_eV_of_the_valence_band_top_percent": {"Zr 4d": 80, "Br 4p": 16, "the rest": 4}, "shares_within_0.3_eV_of_the_conduction_band_bottom_percent": {"Zr 4d": 82, "Br 4p": 13, "the rest": 6}, "shares_of_the_highest_filled_state_percent": {"Zr 4d": 79, "Br 4p": 17, "the rest": 3}, "shares_of_the_lowest_empty_state_percent": {"Zr 4d": 82, "Br 4p": 10, "the rest": 8}}, "ground_state": {"method": "r²SCAN+rVV10", "program": "our DFT code", "energy_above_hull_meV_per_atom": 31, "magnetic_order": "antiferromagnetic"}, "notes_on_the_results": {"notes": ["Part of Zr 4d lies far down, among the s bands, which pull its lower mark down to −10.4 eV, and can pull its centre too, which comes out at −3.86 eV, so neither is given as a value.", "The highest energy at which Cs 5p holds most of the states is −9.59 eV, and the next band begins 3.00 eV above that.", "The remaining notes are on the crystal's structure and ground state.", "A distortion to a lower symmetry strains the crystal by up to 1.0% and shifts atoms by up to 0.02 Å, which is averaged out in the structure that is given."]}, "run_times": {"this_property": ["Our DFT code, r²SCAN+rVV10 single point with density of states (20 atoms, 5×5×5 k-mesh, 9×9×9 k-mesh for the density of states, spin-polarised): 5.2 min on 16 vCPUs (Intel Xeon)."]}}